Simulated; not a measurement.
{"formula": "Na2MgO2", "space_group": "P2_1/c", "property": "refractive index and optical absorption", "method": {"name": "r²SCAN by independent particles, moved to HSE06's gap, without excitons, local fields, phonons or spin–orbit coupling", "program": "dft", "known_error": "In our tests on 54 crystals with direct gaps over 1.2 eV, it missed the refractive index measured below the gap by 3% on average, while Abbe numbers were about a quarter too high, and absorption near the edge was often only half the measured."}, "notes": ["The onsets share the error of HSE06's gap. In our tests on 150 semiconductors to which it gave 1 to 4 eV, HSE06 missed the measured gap by 0.3 eV on average, and was up to about 1 eV too narrow in ionic ones.", "The remaining notes are on the crystal's structure and ground state.", "The gap in r²SCAN is typically 20 to 30% too narrow, by our tests."], "caution": "The crystal's structure or ground state is in some doubt; see the notes after the results.", "values": {"refractive_index_at_long_wavelengths": 1.62, "electronic_permittivity": 2.61, "refractive_index_at_589_nm": 1.65, "refractive_index_at_589_nm_by_polarisation": {"along b": 1.64, "at 12° from c": 1.65, "at 17° from a": 1.65}, "birefringence_at_long_wavelengths": 0.011, "birefringence_at_589_nm": 0.012, "abbe_number": 25, "onset_of_direct_absorption_at_1_per_μm_eV": 4.06, "onset_above_band_gap_eV": 0.15, "onset_of_direct_absorption_at_10_per_μm_eV": 4.6, "direct_absorption_at_589_nm_per_μm": 0, "efficiency_of_an_ideal_solar_cell_0.5_μm_thick_by_direct_absorption_percent": 0.0}, "structure": {"cell": {"a": 7.777, "b": 5.958, "c": 5.681, "beta": 94.59}, "sites": [["Na", "4e", 0.0229, 0.2419, 0.0066], ["Na", "4e", 0.3149, 0.6422, 0.9191], ["Mg", "4e", 0.375, 0.1058, 0.8545], ["O", "4e", 0.1537, 0.5282, 0.2522], ["O", "4e", 0.4426, 0.1226, 0.1978]], "relaxed_in": "r²SCAN", "starting_structure": "a guess, made by putting other elements into another crystal's structure, and relaxing or resizing it with learned potentials"}, "ground_state": {"method": "r²SCAN", "program": "dft", "energy_above_hull_meV_per_atom": 29, "magnetic_order": "none"}, "notes_on_the_results": {"notes": ["Every transition is moved up by 0.89 eV, which makes the least direct gap 3.91 eV, as in HSE06. That is also its band gap.", "The transition across r²SCAN's least direct gap, at Γ, is weak: its Kane energy 2|p|²/m is 0.46 eV, as a mean over polarisations. The first transition at that point whose mean Kane energy is 1 eV or more lies 0.16 eV higher.", "Some polarisation reaches 1 per μm at 3.96 eV, and at 4.12 eV all of them do, a spread of 0.15 eV. The first polarisation lies along b and the last at 24° from a, 90° apart.", "Up to 11 eV, the mean ε₂, smoothed by 0.1 eV, has peaks of 2.0 at 7.5 eV and 2.2 at 9.0 eV.", "The remaining notes are on the crystal's structure and ground state.", "Learned potentials relaxed some other structures of this formula and put them higher, and DFT didn't calculate them, so one may still be lower."]}, "run_times": {"this_property": ["HSE06 single point with band energies (20 atoms, 24 k-points, bands at 6 k-points): 13 s on 16 vCPUs (AMD EPYC).", "r²SCAN single point with independent-particle optics (20 atoms, 72 k-points, 36-point k-mesh for the optics, 138 bands, k·p interpolation between the k-points): 2.1 min on 4 vCPUs (Intel Xeon).", "r²SCAN single point with independent-particle optics (20 atoms, 72 k-points, 1 k-point for the optics, 31 empty bands): 52 s on 4 vCPUs (Intel Xeon).", "Together these used 16 vCPU-minutes."]}}